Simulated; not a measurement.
{"formula": "CaAu2SnS4", "space_group": "I222", "property": "band gap under pressure", "method": {"name": "r²SCAN+rVV10, from cells of slightly less and more volume with the shape and atoms relaxed, at 0 K", "program": "dft", "known_error": "In our tests of r²SCAN on nine mostly stiff crystals without moments, the gap's dE/d ln V was on average 1.0 eV from the measured one and its dE/dP 7 meV per GPa, though a soft crystal's error per GPa can be many times that."}, "notes": ["Its molecules, chains or layers are only weakly bound to one another, so the modulus, and any slope per GPa, is rough.", "The slopes leave out spin–orbit coupling, which can change them.", "The remaining notes are on the crystal's structure and ground state.", "The gap in r²SCAN+rVV10 is typically 20 to 30% too narrow, by our tests."], "caution": "Some of these results are doubtful; see the notes after them.", "structure": {"cell": {"a": 6.436, "b": 7.096, "c": 8.528}, "sites": [["Ca", "2a", 0, 0, 0], ["Au", "4h", 0.5, 0.2819, 0], ["Sn", "2d", 0, 0.5, 0], ["S", "8k", 0.2091, 0.2891, 0.8404]], "relaxed_in": "r²SCAN+rVV10", "starting_structure": "a calculated one from the Alexandria database"}, "values": {"gap_slope_with_pressure_meV_per_GPa": -172, "gap_slope_with_log_volume_eV": 4.69, "least_direct_gap_slope_with_log_volume_eV": 3.69, "hydrostatic_bulk_modulus_GPa": 27.2}, "ground_state": {"method": "r²SCAN+rVV10", "program": "dft", "energy_above_hull_meV_per_atom": 90, "band_gap_eV": 1.38, "band_gap_with_spin_orbit_eV": 1.3, "magnetic_order": "none"}, "notes_on_the_results": {"notes": ["With 2% less and more volume (steps of 0.02 in ln V), and the shape and atoms relaxed, the pressure changes by +0.58 and −0.50 GPa, which is a bulk modulus of 27.2 GPa. Each 1% of volume changes a by 0.08%, b by 0.29% and c by 0.63%.", "The r²SCAN+rVV10 gap changes by −99 meV when squeezed and by +89 meV when stretched, so dE/d ln V is 4.69 eV and dE/dP is −172.4 meV per GPa.", "The least direct gap changes by −76 meV when squeezed and by +71 meV when stretched, so its dE/d ln V is 3.69 eV and its dE/dP is −135.6 meV per GPa.", "In this method a strain lowers the structure's energy, so it is mechanically unstable, and these results are for it with its symmetry kept."]}, "run_times": {"this_property": ["r²SCAN+rVV10 relaxation in a fixed cell, 8 runs (8 atoms, 192 k-points): from 8 s (1 step) to 15 s (4 steps) on 16 vCPUs (AMD EPYC), summing to 90 s.", "r²SCAN+rVV10 single point with band energies, 3 runs (8 atoms, bands at 37 k-points): from 16 s (48 k-points) to 17 s (4×4×4 k-mesh) on 4 vCPUs (AMD EPYC), summing to 49 s.", "Together these used 27 vCPU-minutes."]}}